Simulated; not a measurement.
{"formula": "MgMo2O2(PO4)2", "space_group": "P1", "property": "magnetic ground state among collinear orders", "method": {"name": "r²SCAN+U (U = 2.7 eV on Mo)", "program": "dft", "known_error": "On oxides and halides with a U in our tests, it told rightly whether a magnet has a net moment or is an antiferromagnet in 158 of 184, missed measured ordered moments by 0.3 μB on average, and gave an order to 10 of 11 that really have none. Its competing phases and elements may have used any of our builds. Put on one zero, their energies agreed within 0.13 meV per atom in nine of ten, but about one magnetic run in fifty ended in another state."}, "notes": ["The moments are spins alone, and a site's is that within a sphere whose radius is about 0.4 of its atom's shortest bond. That holds only a third to three quarters of a 4d or 5d ion's spin.", "A label such as Mo1 counts that element's sites, in the structure's order.", "The gap in r²SCAN+U may be too narrow, but a U on Mo or W can also open a gap in a crystal that is really a metal."], "caution": "Some of these results are doubtful; see the notes after them.", "values": {"magnetic_order": "antiferromagnetic", "kind_of_order_is_decided_in_this_method": true, "net_moment_μB_per_formula_unit": 0.0, "site_moments_μB": {"Mo1": [1.63, -1.63], "Mo2": [0.63, -0.63], "O6": [0.04, -0.04], "O7": [0.17, -0.17]}, "list_of_orders": [{"order": "the ground state's order (spins opposed in none of the Mo1–Mo2 pairs at 3.75 Å, none at 3.86 Å, all at 5.09 Å and all of the Mo1–Mo1 pairs at 5.27 Å)", "energy_meV_per_magnetic_atom": -2.5}, {"order": "spins opposed in none of the Mo1–Mo2 pairs at 3.75 Å, none at 3.86 Å, all at 5.09 Å and none of the Mo1–Mo1 pairs at 5.27 Å", "energy_meV_per_magnetic_atom": -2.4}, {"order": "spins opposed in none of the Mo1–Mo2 pairs at 3.75 Å, none at 3.86 Å, none at 5.09 Å and all of the Mo1–Mo1 pairs at 5.27 Å", "energy_meV_per_magnetic_atom": -0.5}, {"order": "parallel spins", "energy_meV_per_magnetic_atom": 0}, {"order": "spins opposed in all of the Mo1–Mo2 pairs at 3.75 Å, all at 3.86 Å, none at 5.09 Å and none of the Mo1–Mo1 pairs at 5.27 Å", "energy_meV_per_magnetic_atom": 55}]}, "structure": {"cell": {"a": 5.269, "b": 5.411, "c": 7.33, "alpha": 108.52, "beta": 108.82, "gamma": 93.04}, "sites": [["Mg", "1a", 0, 0, 0], ["Mo", "1a", 0.6827, 0.4416, 0.0723], ["Mo", "1a", 0.6819, 0.9488, 0.5586], ["P", "1a", 0.078, 0.5503, 0.7944], ["P", "1a", 0.3093, 0.3347, 0.3523], ["O", "1a", 0.0191, 0.7889, 0.7213], ["O", "1a", 0.3727, 0.1203, 0.4485], ["O", "1a", 0.3824, 0.5639, 0.8768], ["O", "1a", 0.3886, 0.2548, 0.1557], ["O", "1a", 0.4246, 0.6121, 0.5029], ["O", "1a", 0.6775, 0.0972, 0.833], ["O", "1a", 0.7229, 0.7728, 0.3213], ["O", "1a", 0.9299, 0.2885, 0.626], ["O", "1a", 0.9745, 0.6207, 0.9815], ["O", "1a", 0.9935, 0.2834, 0.2533]], "relaxed_in": "r²SCAN+U (U = 2.7 eV on Mo)", "starting_structure": "a calculated one from the Materials Project"}, "ground_state": {"method": "r²SCAN+U", "program": "dft", "energy_above_hull_meV_per_atom": 106}, "notes_on_the_results": {"notes": ["By their coarse meshes of k-points, the list's energies can be several meV off.", "Another structure of this formula, one from the Materials Project in space group P-1, lies 69 meV per atom below the crystal.", "Spins are parallel out to 3.86 Å, and opposed in all of the Mo1–Mo2 pairs at 5.09 Å and in all of the Mo1–Mo1 pairs at 5.27 Å. The spins form alternating (1 1 −1) layers, 3.7 Å apart. The pairs that O bridges at over 140° are Mo–O–Mo at 3.75 Å (154°) and 3.86 Å (147°), all parallel.", "This is the lowest state found from 17 collinear starts. The list's distances and energies, per Mo, are from rougher runs with fewer k-points, on the structure relaxed from parallel spins. With the full k-points, and relaxed only where that promised a gain, this state lies 2.5 meV per Mo below parallel spins. Relaxing this order promised next to no gain, so its structure is the one to which the parallel start relaxed. The list leaves out further states, from +8.5 up.", "The electrons with a U may settle in several states, and this is the lowest that a search found in this cell."]}}